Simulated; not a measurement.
{"formula": "SrIn2S4", "space_group": "Fddd", "property": "point defect", "of": {"defect": "N on S's site", "site": ["S", "32h", 0.006, 0.0016, 0.1565]}, "method": {"name": "r²SCAN+rVV10 supercell at one k-point, searched from several starting structures in PBEsol, corrected for its size, and set against HSE06's band edges", "program": "VASP 6.6.1, with our DFT code for the band edges and the permittivity, and pydefect 0.10.1 for the correction", "known_error": "Twenty-four acceptors' levels were 0.26 eV from measured ones on average, and mostly too deep; formation energies were 0.5 eV off for Schottky and Frenkel pairs, nearly all in halides, and a like calculation of neutral oxygen vacancies was 0.8 eV off."}, "notes": ["Charges from +3 to −1 were calculated, in a supercell of 56 atoms whose images lie 12.3 Å apart. There, at one mean-value k-point, away from Γ, VASP relaxed 20 defect structures with PBEsol, and then, with r²SCAN+rVV10, the best at each charge that the defect held. A relaxation stops, often at its first step in the second functional, once it is predicted to gain under 4 meV more in the first or 8 meV in the second, and that gain is counted. One that runs out of steps may have up to 50 meV left. The size correction (after Kumagai and Oba) uses a static permittivity of 8.1 to 10.9 by axis. Of three sites it is on the one that is lowest at a charge of −1, by 0.08 and 0.58 eV in PBEsol. Its other charges were started only there, and on another site its levels may differ. Of the four sites that S has, only three were calculated.", "N₂ is taken as no richer than at 1000 K and 1 bar, and all else is at 0 K.", "The remaining notes are on the crystal's structure and ground state.", "The gap in r²SCAN+rVV10 is typically 20 to 30% too narrow, by our tests."], "values": {"host_band_gap_eV": 3.22, "stable_charges": [2, 0, -1], "transition_levels": [{"charges": "+2/0", "above_valence_band_eV": 0.46, "below_conduction_band_eV": 2.76}, {"charges": "0/-1", "above_valence_band_eV": 1.18, "below_conduction_band_eV": 2.03}], "formation_energy_with_fermi_level_at_valence_band_top_eV": {"+3": 2.55, "+2": 2.31, "+1": 3.47, "0": 3.23, "-1": 4.41}, "formation_energy_with_fermi_level_in_mid_gap_eV": 2.8, "growth_for_these_energies": {"favours_the_defect": "most", "chemical_potentials_from_elements_at_0_K_eV": {"N": -1.03, "S": -1.27}, "in_equilibrium_with": ["N₂ gas at 1000 K and 1 bar", "solid SrS from the Materials Project", "solid InS from the Materials Project"]}, "unpaired_electrons": {"+2": 1, "0": 1, "-1": 0}, "capture_of_a_carrier": {"charge_before": 0, "captures": "electron", "zero_phonon_line_eV": 2.03, "relaxation_energy_eV": 0.72, "mean_phonon_energy_meV": 22, "huang_rhys_factor": 32.5, "classical_barrier_to_nonradiative_capture_eV": 0.6, "emission_peak_if_radiative_eV": 1.31, "emission_width_at_300_K_eV": 0.47}}, "structure": {"origin_choice": 2, "cell": {"a": 13.066, "b": 20.901, "c": 21.098}, "sites": [["Sr", "8a", 0.125, 0.125, 0.125], ["Sr", "8b", 0.125, 0.125, 0.625], ["Sr", "16f", 0.125, 0.3717, 0.125], ["In", "32h", 0.0911, 0, 0.9464], ["In", "32h", 0.1242, 0.2507, 0.488], ["S", "32h", -0.0011, 0.0895, 0.9997], ["S", "32h", 0.006, 0.0016, 0.1565], ["S", "32h", 0.0014, 0.0888, 0.5], ["S", "32h", 0.0182, -0.0014, 0.6628]], "relaxed_in": "r²SCAN+rVV10", "starting_structure": "a measured one from the Crystallography Open Database"}, "ground_state": {"method": "r²SCAN+rVV10", "program": "our DFT code", "energy_above_hull_meV_per_atom": 0, "magnetic_order": "none"}, "notes_on_the_results": {"notes": ["Aligned by the mean electrostatic potential, HSE06's valence-band top lies 0.39 eV below r²SCAN+rVV10's, and its conduction-band bottom 0.17 eV above r²SCAN+rVV10's, whose gap is 2.66 eV with the supercell's settings. Unless it is said below, a deep level stays put while those edges move, so its depth changes by that edge's shift.", "The level (+2/0) takes more than one electron at once (negative U), and there the charge +1 lies 0.70 eV higher.", "At a charge of −1, it has 2 In at 2.08 to 2.12 Å and 2 Sr at 2.65 Å, where S had 2 In at 2.42 to 2.51 Å and 2 Sr at 3.08 Å. At a charge of 0, with one unpaired electron and 83% of the atoms' spin on one N, it has 2 In at 2.12 to 2.18 Å and 2 Sr at 3.00 to 3.08 Å, where S had 2 In at 2.42 to 2.51 Å and 2 Sr at 3.08 Å. At a charge of +2, with one unpaired electron and 89% of the atoms' spin on one N and one S, it has 1 S at 1.64 Å and 2 Sr at 2.74 to 2.80 Å, where S had 2 In at 2.42 to 2.51 Å and 2 Sr at 3.08 Å (of which 2 In are now 3.96 to 5.13 Å away), and lies 2.4 Å off the site, and 3 In atoms have moved 0.9 Å off their sites.", "At a charge of 0 the defect can capture an electron from the conduction-band bottom, which frees 2.03 eV. The atoms then move, by 5.2 amu^½ Å in mass-weighted distance, and give 0.72 eV to phonons, so the emission peaks at 1.31 eV. Of that relaxation, 0.17 eV is the correction for the cell's size, mostly for the ions' polarisation beyond it. The motion and its forces are only those within the cell. By the forces that set off that motion, the phonons' mean energy is 22 meV, and so the Huang–Rhys factor is 32. That makes the band 0.30 eV wide at half its height in the cold, and 0.47 eV at 300 K. The two states' parabolas cross 0.60 eV up, which is the classical barrier to capture without light. Any error in HSE06's gap passes into these energies. Stiff modes rule the phonons' mean energy, so the Huang–Rhys factor is a lower bound. In our tests in GaN, this method's emission peaks were 0.15 to 0.9 eV too low.", "At a charge of +2 it has moved so far that it is really an interstitial beside a vacancy. Only the nearest neighbours are listed, so longer bonds may be left out. HSE06 often makes so wide a gap too narrow, by a few tenths of an eV or, in the widest, by over 2 eV, so levels may lie further from one edge or both than is given, and one just inside the true gap may be missed. The edges' error also passes into the formation energies of charged states, and of those with a shallow or localised carrier."]}, "run_times": {"this_property": ["Our DFT code, r²SCAN single point, 2 runs (56 atoms): 15 s (2×2×2 k-mesh) and 24 s (3×3×3 k-mesh) on 16 vCPUs (AMD EPYC).", "Our DFT code, r²SCAN single point with band energies, 2 runs (56 atoms, 2×2×2 k-mesh): 33 s (bands at 11 k-points) and 68 s (bands at 36 k-points) on 16 vCPUs (AMD EPYC).", "Our DFT code, HSE06 single point with band energies (56 atoms, 4 k-points, bands at 2 k-points): 4.2 min on 32 vCPUs (AMD EPYC).", "Our DFT code, r²SCAN single point with band energies (56 atoms, 3×3×3 k-mesh, bands at 4 k-points): 26 s on 16 vCPUs (AMD EPYC).", "Our DFT code, r²SCAN DFPT Γ-point phonons, permittivity and Born charges with their ground state (56 atoms, 16 k-points, further k-points of its own for the field's response): 10 min on 16 vCPUs (AMD EPYC).", "pydefect, finite-size charge corrections, 23 runs: 2 to 4 s each on 4 vCPUs, summing to 63 s.", "Its runs, timed or not, include those on the perfect crystal, and any on an element, but not those behind its hull of competing phases."]}}